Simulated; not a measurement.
{"formula": "Cr2Se2ICl", "space_group": "Pmm2", "property": "band gap", "method": {"name": "HSE06, without phonons or spin–orbit coupling, but for the values that name the coupling", "program": "dft", "known_error": "In our tests on 44 magnetic insulators of 3d metals, HSE06 missed the measured gap, mostly an edge of absorption, by 0.7 eV on average, and was usually too wide."}, "notes": ["The least direct gap is taken within one spin.", "HSE06 can hold up moments and open a false gap in a compound that is really a metal, as many with one d electron or a mixed valence are.", "That is with the moments along c, and is only an estimate, since a magnet's band edges may be other states in the two methods.", "Coordinates of k are in the reciprocal axes of the conventional cell.", "The remaining notes are on the crystal's structure and ground state.", "r²SCAN+rVV10 can choose the wrong magnetic order, or give one to a crystal that really has none."], "caution": "The crystal's structure or ground state is in some doubt; see the notes after the results.", "structure": {"cell": {"a": 3.648, "b": 5.02, "c": 7.973}, "sites": [["Cr", "1a", 0, 0, 0], ["Cr", "1d", 0.5, 0.5, 0.2675], ["Se", "1b", 0, 0.5, 0.0507], ["Se", "1c", 0.5, 0, 0.2179], ["I", "1b", 0, 0.5, 0.5151], ["Cl", "1c", 0.5, 0, 0.8035]], "relaxed_in": "r²SCAN+rVV10", "starting_structure": "a calculated one, made by putting other elements into a structure from the Materials Project or the Crystallography Open Database and relaxing it with the learned potential PET-OMat"}, "values": {"band_gap_eV": 0.93, "gap_type": "between opposite spins", "valence_top_at": "Γ", "conduction_bottom_at": "zone-boundary point k = (0.5, 0, 0)", "least_direct_gap_eV": 0.99, "least_direct_gap_at": "Γ", "band_gap_with_spin_orbit_eV": 0.8}, "ground_state": {"method": "r²SCAN+rVV10", "program": "dft", "energy_above_hull_meV_per_atom": 23, "band_gap_eV": 0.41, "band_gap_with_spin_orbit_eV": 0.28, "magnetic_order": "ferromagnetic", "kind_of_order_is_decided_in_this_method": false}, "notes_on_the_results": {"notes": ["The valence top is in the minority spin, and the conduction bottom in the other.", "The gap with spin–orbit coupling is HSE06's, less the 0.13 eV that the coupling takes from the gap in r²SCAN+rVV10 on this structure.", "The coupling changes the ground state's gap by at most a third, and on average narrows its direct gaps by under a third of the least one, so the bands are taken not to be inverted by it.", "The remaining notes are on the crystal's structure and ground state.", "The magnetic order is undecided, since the lowest states are too close to rank with confidence."]}, "run_times": {"this_property": ["HSE06 single point with band energies, 2 runs (6 atoms, 64 k-points, bands at 2 k-points, spin-polarised): 34 to 83 s each on 16 vCPUs.", "PBEsol+U single point, 6 runs (6 atoms, 16 k-points, spin-polarised): 8 to 13 s each on 4 vCPUs (Intel Xeon), summing to 61 s.", "PBEsol+U search for the lowest filling of the orbitals (6 atoms, 16 k-points, spin-polarised, light settings): 11 s on 4 vCPUs (Intel Xeon).", "Together these used 36 vCPU-minutes."]}}